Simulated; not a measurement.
{"material": "amorphous Nb₂O₅", "defect": "C in place of O", "method": "These results are calculated by density functional theory, in the hybrid HSE06 unless a key names another functional. The film is modelled by 6 periodic cells, with no surface, which were chosen from 8 for a low energy and a wide gap. First the learned potential PET-MAD-S 1.6 quenched them from the melt at about 60 K/ps, with springs to keep hot anions from pairing. r²SCAN then aged each by keeping whichever of over 100 local disturbances lowered it, and r²SCAN+rVV10 relaxed it to zero stress. Plain r²SCAN then relaxed its atoms once more. Each site is a random O atom of a cell. The film only relaxes about the defect, and isn't melted or annealed with it, so an impurity that was there during growth may be bonded otherwise. Our plane-wave PAW DFT code relaxed each charge at fixed volume and spin, first in r²SCAN (500 eV) from distorted starts and from the neighbouring charges' structures, and then in HSE06 (450 eV) from the best of those, at Γ. Spin–orbit coupling and zero-point motion are left out. Charged cells have Kumagai and Oba's correction, and vertical levels that of Gake et al., both in our own code, with the film's dielectric constants from perturbation theory in r²SCAN, at Γ in one to three of its cells.", "known_error": "In our tests, mostly on vacancies, H and main-group guests in oxides and nitrides, a site's thermodynamic level in HSE06 moved by 0.05 eV in VASP at the same structures (root mean square), by 0.2 in a cell four times as large, and by 0.2 with 60% more starts, which moved a mean of six sites by 0.1. Most hardly moved, and a few by 1 eV or more. Those starts moved HSE06's vertical levels by 0.4 eV, and formation energies in both HSE06 and r²SCAN by 0.2, apart from two sites in Si₃N₄. Where we compared them, HSE06's gaps of such cells lay from about 1.5 eV under measured ones (SiO₂ and AlN) to about 1 over (Nb₂O₅), so whether a level near an edge is in a real film's gap isn't settled.", "check_against_measurements": "In HSE06, eleven vertical levels in amorphous oxides were 0.9 eV from measured absorption, photoemission and detrapping energies (root mean square), which misses our bar of 0.6, though an absorption also has the attraction that these leave out. The error in a change was 1.2 eV, against 2.1 for predicting none. HSE06's thermodynamic levels in two silicate glasses failed against redox potentials in melts: under 80% of pairs were in order, and changes were worse than predicting none. A melt compensates each charge and these cells don't, and the errors follow the defect's charge, by about 1 eV for each unit.", "warnings": ["Some of these results are doubtful; see the notes after them."], "definitions": "A level is the Fermi level at which two relaxed charges are equal in energy, whatever barrier lies between them. A vertical level keeps the atoms of its first charge, and has no attraction between electron and hole. Each method's edges are its own highest filled and lowest empty levels of the same cell with nothing added. They can be tail states, and they and the film's own traps can lie on the miscoordinated atoms that a fast quench leaves. U is the level at which a charge gains an electron less that at which it loses one. It is given only at sites where every carrier is on or beside the defect, so its mean needn't be the difference of the mean levels. A carrier counts as spread if under about half of it lies in a sphere of 15 atoms' volume. So small a cell can't hold a shallow, hydrogen-like state. A state with no unpaired electron is spin-restricted. Each method has its own state of each charge, which is the lowest that it found, except that one with a spread carrier has to be 0.7 eV lower to count, and one with a carrier trapped elsewhere 0.5 eV. Charges that weren't tried can be lower, as the film itself can trap further carriers. A bond is any contact within 0.45 Å of the covalent radii's sum that no third atom bridges at over 80°. Formation energies have the Fermi level at the method's own valence edge, and exchange atoms with graphite and O₂ molecules. They leave out what the glass itself gained, where undoing the defect shows a gain. An atom's spin or share is that in its Voronoi cell.", "charges_tried": ["+2", "+1", "0", "−1", "−2"], "site": "6 of 6", "place_angstrom": [10.65, 0.1, 5.48], "bonds_of_the_O_that_was_there_in_r2scan": "Nb at 1.96, Nb at 2.09, Nb at 2.15 Å", "the_host_cells_atoms_by_number_of_bonds_in_r2scan": {"Nb": {"5": 9, "6": 20, "7": 1}, "O": {"2": 53, "3": 22}}, "structure_before_relaxing_made_from_the_r2scan_host": {"lattice_angstrom": [[11.808, 0.078, 0.172], [0.081, 12.061, 0.189], [0.17, 0.193, 11.564]], "positions_angstrom": {"Nb1": [1.4, 2.1, 8.36], "Nb2": [10.5, 6.53, 1.92], "Nb3": [9.65, 1.28, 10.69], "Nb4": [4.35, 5.59, 1.29], "Nb5": [10.53, -0.18, 7.41], "Nb6": [2.66, 8.62, 11.53], "Nb7": [7.25, 11.59, 5.54], "Nb8": [3.78, 3.42, 11.04], "Nb9": [8.13, 6.07, 8.19], "Nb10": [0.38, 10.86, 0.09], "Nb11": [7.42, 11.78, 2.17], "Nb12": [10.66, 3.67, 7.76], "Nb13": [3.9, 12.07, 6.89], "Nb14": [3.47, 6.8, 9.14], "Nb15": [1.7, 10.19, 8.16], "Nb16": [0.68, 6.82, 7.58], "Nb17": [5.21, 10.24, 10.02], "Nb18": [7.76, 9.81, 8.14], "Nb19": [9.31, 5.23, 4.68], "Nb20": [3.85, 11.84, 0.8], "Nb21": [2.68, 10.87, 4.25], "Nb22": [6.18, 6.66, 3.49], "Nb23": [5.4, 8.5, 6.5], "Nb24": [10.26, 8.27, 10.38], "Nb25": [0.39, 8.08, 4.06], "Nb26": [10.78, 11.49, 3.69], "Nb27": [6.91, 3.83, 10.69], "Nb28": [8.99, 3.09, 1.9], "Nb29": [7.23, 8.33, 1.03], "Nb30": [9.76, 2.01, 5.07], "O31": [9.65, 0.31, 9.01], "O32": [8.76, 11.16, 7.08], "O33": [6.53, 8.37, 2.99], "O34": [4.56, 5.55, 3.13], "O35": [7.86, 4.0, 0.78], "O36": [9.3, 9.25, 8.92], "O37": [8.95, 4.15, 8.1], "O38": [3.13, 1.52, 7.48], "O39": [3.54, 11.09, 2.6], "O40": [8.52, 8.05, 11.17], "O41": [2.12, 8.45, 7.82], "O42": [8.92, 11.32, 3.78], "O43": [4.06, 8.52, 9.94], "O44": [11.63, 10.32, 7.73], "O45": [5.38, 2.93, 10.02], "O46": [1.07, 11.57, 3.88], "O47": [8.59, 12.14, 0.4], "O48": [10.52, 1.47, 3.41], "O49": [1.2, 9.24, 1.0], "O50": [8.76, 3.35, 3.97], "O51": [7.39, 7.77, 7.79], "O52": [10.42, 3.85, 5.63], "O53": [1.55, 10.18, 10.07], "O54": [5.68, 9.51, 8.2], "O55": [1.85, -0.2, 0.31], "O56": [0.6, 7.28, 5.76], "O57": [7.88, 1.55, 2.22], "O58": [11.63, 7.89, 9.05], "O59": [11.06, 9.59, 4.28], "O60": [0.93, 3.16, 7.03], "O61": [9.0, 7.5, 2.02], "O62": [0.61, 0.41, 8.04], "O63": [2.15, 5.81, 8.1], "O64": [5.83, 7.07, 5.28], "O65": [11.31, 5.48, 7.65], "O66": [4.27, 9.58, 5.63], "O67": [11.33, 2.8, 9.3], "O68": [7.06, 9.7, 6.09], "O69": [6.43, 11.58, 3.91], "O70": [2.22, 11.02, 6.42], "O71": [6.16, 9.24, 11.4], "O72": [7.09, 10.8, 9.58], "O73": [10.04, 2.34, 0.6], "O74": [3.72, 12.33, 5.03], "O75": [10.76, 6.7, 0.09], "O76": [7.69, 5.64, 3.65], "O77": [3.58, 10.91, 8.48], "O78": [8.21, 2.59, 10.23], "O79": [10.92, 9.77, 11.18], "O80": [10.13, 4.73, 2.36], "O81": [9.44, 6.61, 9.2], "O82": [2.89, 4.44, 0.81], "O83": [3.63, 1.73, 0.57], "O84": [8.56, 5.84, 6.23], "O85": [6.29, 6.77, 12.87], "O86": [10.43, 6.61, 4.22], "O87": [5.85, 12.08, 6.72], "O88": [8.09, 1.23, 5.4], "O89": [7.86, 10.03, 1.57], "O90": [5.8, 11.97, 1.4], "O91": [12.19, 7.25, 2.57], "O92": [4.55, 7.18, 7.61], "O93": [3.89, 10.16, 11.7], "O94": [3.44, 7.24, 1.1], "O95": [5.35, 4.08, 0.52], "O96": [11.53, 12.59, 11.05], "O97": [1.99, 9.0, 4.07], "O98": [11.13, 11.21, 1.91], "O99": [4.16, 5.46, 10.14], "O100": [2.41, 2.93, 9.84], "O101": [6.97, 5.29, 9.54], "O102": [1.99, 7.28, 10.41], "O103": [4.86, 12.02, 10.57], "O104": [10.28, 1.85, 7.01], "C105": [10.65, 0.1, 5.48]}}, "gap_in_hse06_ev": 4.32, "gap_in_r2scan_ev": 3.23, "levels": [{"charges": "+2/+1", "above_valence_edge_in_hse06_ev": 3.41, "below_conduction_edge_in_hse06_ev": 0.91, "above_valence_edge_in_r2scan_ev": 2.39}, {"charges": "+1/0", "above_valence_edge_in_hse06_ev": 2.29, "below_conduction_edge_in_hse06_ev": 2.03, "above_valence_edge_in_r2scan_ev": 1.6}, {"charges": "0/−1", "above_valence_edge_in_hse06_ev": 4.09, "below_conduction_edge_in_hse06_ev": 0.23, "notes_on_hse06": ["Here a carrier lies mainly on the film's atoms beyond the defect's first neighbours at charge −1, in a trap that the film has anyway or that the defect made."]}, {"charges": "−1/−2", "above_valence_edge_in_hse06_ev": 3.48, "below_conduction_edge_in_hse06_ev": 0.83, "notes_on_hse06": ["Here a carrier lies mainly on the film's atoms beyond the defect's first neighbours at charge −1, in a trap that the film has anyway or that the defect made."]}, {"charges": "+2/0", "above_valence_edge_in_hse06_ev": 2.85, "below_conduction_edge_in_hse06_ev": 1.47, "above_valence_edge_in_r2scan_ev": 1.99}, {"charges": "0/−2", "above_valence_edge_in_hse06_ev": 3.79, "below_conduction_edge_in_hse06_ev": 0.53, "above_valence_edge_in_r2scan_ev": 2.95}], "vertical_levels": [{"from_charge": "+1", "to_charge": "+2", "above_valence_edge_in_hse06_ev": 1.23, "below_conduction_edge_in_hse06_ev": 3.09}, {"from_charge": "+1", "to_charge": "0", "above_valence_edge_in_hse06_ev": 3.37, "below_conduction_edge_in_hse06_ev": 0.95}, {"from_charge": "0", "to_charge": "+1", "above_valence_edge_in_hse06_ev": 1.21, "below_conduction_edge_in_hse06_ev": 3.11}, {"from_charge": "−2", "to_charge": "−1", "above_valence_edge_in_hse06_ev": 1.59, "below_conduction_edge_in_hse06_ev": 2.73}], "u_by_charge_in_hse06_ev": {"+1": -1.12}, "states_in_hse06": [{"charge": "+2", "unpaired_electrons": 0, "carriers": "on or beside the defect", "lowest_of_the_charges_tried_at_fermi_levels": "below 2.85 eV", "formation_energy_in_r2scan_ev": 1.95, "correction_included_in_hse06_ev": 0.16, "bonds_of_the_added_C": "O at 1.28, O at 1.32, Nb at 2.07, Nb at 2.68 Å", "new_bonds_between_anions": ["O32–C105 at 1.28 Å", "O42–C105 at 1.32 Å"], "other_minima": [{"uncorrected_energy_over_this_in_hse06_ev": 0.89, "unpaired_electrons": 2}], "unpaired_electrons_tried_in_either_method": [0, 2], "starts": {"HSE06": 2, "r²SCAN": 15}, "largest_force_ev_per_angstrom": 0.051, "relaxed_positions_of_atoms_that_moved_over_0.15_angstrom": {"Nb1": [2.2, 2.13, 8.16], "Nb2": [10.59, 6.38, 1.97], "Nb3": [9.49, 1.26, 10.55], "Nb4": [4.33, 5.79, 1.4], "Nb5": [10.94, 0.24, 8.09], "Nb6": [2.66, 8.78, 11.52], "Nb7": [7.16, 11.17, 5.46], "Nb8": [3.74, 3.66, 11.12], "Nb9": [8.25, 5.81, 8.22], "Nb10": [0.13, 10.81, 0.14], "Nb11": [7.21, 11.77, 1.89], "Nb12": [10.84, 3.46, 7.52], "Nb13": [4.43, 11.86, 6.85], "Nb14": [3.33, 6.95, 9.12], "Nb15": [1.96, 10.26, 8.23], "Nb16": [0.59, 6.84, 7.38], "Nb17": [5.21, 10.35, 10.22], "Nb18": [7.92, 10.58, 8.55], "Nb19": [9.12, 5.03, 4.67], "Nb20": [3.52, 12.09, 0.67], "Nb21": [2.79, 11.16, 4.29], "Nb22": [6.16, 6.78, 3.61], "Nb23": [5.92, 8.43, 6.93], "Nb24": [10.3, 8.08, 10.41], "Nb25": [0.86, 8.27, 3.88], "Nb26": [11.18, 11.7, 3.87], "Nb28": [9.05, 2.9, 1.83], "Nb30": [9.58, 1.78, 4.92], "O31": [9.11, 0.15, 8.73], "O32": [9.82, 11.26, 6.78], "O33": [6.77, 8.39, 3.06], "O34": [4.48, 5.76, 3.22], "O35": [7.76, 3.67, 0.8], "O36": [9.05, 9.42, 9.19], "O37": [9.22, 4.04, 8.11], "O38": [3.72, 1.51, 7.24], "O39": [3.26, 11.51, 2.58], "O40": [8.6, 7.98, 11.28], "O42": [9.08, 10.74, 4.74], "O44": [11.94, 10.71, 7.97], "O45": [5.3, 2.88, 10.17], "O46": [1.09, 12.03, 4.25], "O47": [8.4, 12.12, 0.2], "O48": [10.36, 1.45, 3.2], "O50": [8.71, 3.25, 3.8], "O51": [7.25, 7.29, 7.67], "O52": [10.19, 3.58, 5.66], "O53": [1.73, 10.17, 10.08], "O54": [6.15, 9.52, 8.61], "O55": [1.6, -0.09, 0.13], "O56": [0.63, 7.48, 5.58], "O57": [7.91, 1.33, 2.17], "O58": [11.46, 7.85, 8.81], "O59": [11.48, 9.63, 3.9], "O60": [1.1, 3.15, 7.19], "O61": [9.13, 7.34, 2.06], "O62": [1.24, 0.59, 8.3], "O63": [2.11, 5.97, 7.98], "O64": [5.81, 7.34, 5.33], "O65": [11.41, 5.36, 7.45], "O66": [5.38, 10.08, 5.91], "O67": [10.84, 2.18, 8.95], "O68": [7.69, 9.76, 6.68], "O69": [6.67, 11.26, 3.71], "O70": [2.63, 10.94, 6.37], "O72": [6.88, 11.29, 9.97], "O73": [10.02, 2.12, 0.4], "O74": [4.18, 12.24, 4.99], "O76": [7.52, 5.58, 3.73], "O77": [3.92, 10.87, 8.44], "O78": [8.09, 2.51, 10.08], "O79": [11.0, 9.59, 11.15], "O80": [10.13, 4.53, 1.97], "O82": [2.86, 4.66, 0.83], "O83": [3.42, 1.95, 0.61], "O84": [8.59, 5.67, 6.27], "O85": [6.25, 6.89, 12.98], "O86": [10.4, 6.11, 4.1], "O87": [6.33, 12.08, 7.02], "O88": [8.01, 0.94, 5.26], "O90": [5.57, 12.05, 1.25], "O91": [12.28, 7.15, 2.68], "O92": [4.51, 7.55, 7.67], "O93": [3.91, 10.26, 11.86], "O95": [5.26, 4.34, 0.42], "O96": [11.19, 12.12, 10.44], "O97": [2.47, 9.26, 4.03], "O98": [11.06, 11.35, 1.83], "O99": [4.02, 5.52, 9.95], "O100": [2.53, 3.06, 9.75], "O101": [6.99, 5.08, 9.47], "O103": [4.47, 12.15, 10.53], "O104": [10.82, 1.5, 6.6], "C105": [9.95, -0.84, 5.33]}}, {"charge": "+1", "unpaired_electrons": 1, "carriers": "on or beside the defect", "formation_energy_in_r2scan_ev": 4.34, "correction_included_in_hse06_ev": 0.07, "bonds_of_the_added_C": "O at 1.24, Nb at 1.99, Nb at 2.37 Å", "new_bonds_between_anions": ["O32–C105 at 1.24 Å"], "atoms_with_most_spin": [{"atom": "C105", "spin": 0.31}, {"atom": "Nb26", "spin": 0.29, "from_the_added_atom_angstrom": 2.0, "bonds": "O at 1.90, O at 1.99, C at 1.99, O at 2.07, O at 2.11, O at 2.11 Å"}, {"atom": "O32", "spin": 0.12, "from_the_added_atom_angstrom": 1.2, "bonds": "C at 1.24, Nb at 2.31, Nb at 2.39 Å"}], "other_minima": [{"uncorrected_energy_over_this_in_hse06_ev": 0.29, "unpaired_electrons": 1}], "unpaired_electrons_tried_in_either_method": [1, 3], "starts": {"HSE06": 2, "r²SCAN": 21}, "largest_force_ev_per_angstrom": 0.022, "relaxed_positions_of_atoms_that_moved_over_0.15_angstrom": {"Nb1": [2.29, 2.08, 8.21], "Nb3": [9.43, 1.33, 10.71], "Nb4": [4.34, 5.77, 1.18], "Nb5": [10.97, 0.34, 8.35], "Nb6": [2.57, 8.75, 11.5], "Nb7": [7.74, 11.42, 5.27], "Nb8": [3.75, 3.37, 11.33], "Nb9": [8.24, 5.87, 8.13], "Nb10": [0.14, 10.82, 0.24], "Nb11": [7.19, 11.85, 2.13], "Nb12": [10.9, 3.55, 7.69], "Nb13": [4.46, 11.75, 6.69], "Nb14": [3.52, 6.96, 9.23], "Nb15": [1.94, 10.27, 8.28], "Nb17": [5.12, 10.45, 10.13], "Nb18": [7.78, 10.62, 8.39], "Nb20": [3.53, 11.83, 0.96], "Nb21": [2.46, 10.84, 4.43], "Nb23": [5.83, 8.4, 6.77], "Nb25": [0.47, 7.88, 4.04], "Nb26": [10.6, 11.22, 3.99], "Nb28": [8.84, 3.14, 1.81], "O31": [9.15, 0.28, 8.95], "O32": [9.65, 11.3, 7.07], "O34": [4.56, 5.71, 3.04], "O36": [8.95, 9.48, 9.06], "O37": [9.18, 4.04, 7.99], "O38": [3.73, 1.42, 7.26], "O39": [3.24, 11.13, 2.7], "O42": [8.77, 11.32, 3.49], "O43": [3.98, 8.74, 9.93], "O44": [11.84, 10.77, 8.18], "O45": [5.27, 2.88, 10.13], "O46": [0.85, 11.5, 4.14], "O47": [8.41, 12.21, 0.42], "O48": [10.66, 1.22, 3.66], "O49": [1.03, 9.25, 0.98], "O50": [8.93, 3.31, 3.89], "O51": [7.33, 7.34, 7.56], "O53": [1.68, 10.18, 10.15], "O54": [6.15, 9.55, 8.47], "O55": [1.61, -0.16, 0.3], "O56": [0.63, 7.09, 5.79], "O57": [7.75, 1.65, 2.18], "O58": [11.44, 7.94, 8.82], "O59": [11.06, 9.29, 4.1], "O60": [1.19, 3.09, 7.23], "O62": [1.25, 0.59, 8.44], "O63": [2.31, 5.92, 8.17], "O64": [5.83, 7.24, 5.21], "O65": [11.55, 5.31, 7.95], "O66": [4.81, 9.81, 6.14], "O67": [10.9, 2.33, 9.14], "O68": [7.58, 9.84, 6.35], "O70": [2.36, 10.9, 6.42], "O72": [6.82, 11.38, 9.8], "O74": [3.9, 12.13, 4.99], "O77": [3.84, 10.92, 8.47], "O78": [8.06, 2.56, 10.2], "O80": [10.02, 4.77, 2.19], "O83": [3.41, 1.75, 0.85], "O84": [8.78, 5.75, 6.18], "O86": [10.55, 6.49, 4.15], "O87": [6.32, 11.97, 6.77], "O89": [7.65, 10.13, 1.49], "O90": [5.54, 12.05, 1.47], "O91": [12.31, 7.12, 2.56], "O92": [4.64, 7.36, 7.71], "O93": [3.89, 10.17, 11.89], "O96": [11.21, 12.28, 10.64], "O99": [4.37, 5.9, 10.4], "O100": [2.62, 3.01, 9.84], "O101": [6.94, 5.09, 9.32], "O103": [4.48, 12.12, 10.68], "O104": [10.8, 1.58, 6.78], "C105": [9.94, -0.85, 5.7]}}, {"charge": "0", "unpaired_electrons": 0, "carriers": "on or beside the defect", "lowest_of_the_charges_tried_at_fermi_levels": "above 2.85 eV and below 3.79 eV", "formation_energy_in_r2scan_ev": 5.94, "bonds_of_the_added_C": "O at 1.29, Nb at 1.91, Nb at 2.29, Nb at 2.65 Å", "new_bonds_between_anions": ["O32–C105 at 1.29 Å"], "unpaired_electrons_tried_in_either_method": [0, 2], "starts": {"HSE06": 1, "r²SCAN": 21}, "largest_force_ev_per_angstrom": 0.025, "relaxed_positions_of_atoms_that_moved_over_0.15_angstrom": {"Nb1": [2.28, 2.05, 8.18], "Nb3": [9.48, 1.29, 10.75], "Nb5": [10.93, 0.3, 8.32], "Nb7": [7.8, 11.45, 5.29], "Nb8": [3.8, 3.46, 11.24], "Nb9": [8.27, 5.84, 8.14], "Nb10": [0.17, 10.79, 0.23], "Nb11": [7.18, 11.8, 2.16], "Nb12": [10.9, 3.51, 7.66], "Nb13": [4.47, 11.71, 6.68], "Nb15": [1.93, 10.26, 8.24], "Nb17": [5.15, 10.4, 10.11], "Nb18": [7.86, 10.62, 8.39], "Nb20": [3.54, 11.87, 0.88], "Nb21": [2.44, 10.92, 4.37], "Nb23": [5.84, 8.39, 6.83], "Nb26": [10.58, 11.37, 4.02], "O31": [9.13, 0.24, 8.99], "O32": [9.6, 11.42, 7.06], "O34": [4.57, 5.71, 3.16], "O36": [8.99, 9.46, 9.05], "O37": [9.18, 4.0, 7.98], "O38": [3.72, 1.39, 7.25], "O39": [3.19, 11.21, 2.64], "O42": [8.76, 11.22, 3.49], "O44": [11.81, 10.74, 8.16], "O45": [5.36, 2.87, 10.18], "O46": [0.84, 11.64, 4.14], "O47": [8.41, 12.19, 0.44], "O48": [10.48, 1.33, 3.48], "O51": [7.34, 7.3, 7.58], "O52": [10.51, 3.72, 5.64], "O53": [1.72, 10.12, 10.11], "O54": [6.19, 9.52, 8.47], "O55": [1.64, -0.13, 0.21], "O58": [11.44, 7.93, 8.82], "O59": [11.05, 9.35, 4.06], "O60": [1.19, 3.07, 7.2], "O62": [1.24, 0.55, 8.41], "O63": [2.27, 5.91, 8.06], "O64": [5.87, 7.25, 5.26], "O65": [11.53, 5.31, 7.85], "O66": [4.84, 9.78, 6.14], "O67": [10.91, 2.3, 9.12], "O68": [7.63, 9.88, 6.38], "O70": [2.36, 10.88, 6.39], "O72": [6.85, 11.32, 9.82], "O74": [3.92, 12.12, 4.98], "O77": [3.84, 10.87, 8.46], "O83": [3.46, 1.8, 0.72], "O84": [8.84, 5.74, 6.2], "O86": [10.57, 6.47, 4.13], "O87": [6.3, 11.95, 6.8], "O89": [7.65, 10.1, 1.46], "O90": [5.54, 12.02, 1.46], "O92": [4.64, 7.33, 7.7], "O93": [3.91, 10.17, 11.85], "O96": [11.22, 12.23, 10.61], "O99": [4.2, 5.6, 10.21], "O100": [2.65, 3.02, 9.79], "O101": [7.0, 5.09, 9.41], "O103": [4.52, 12.1, 10.64], "O104": [10.81, 1.57, 6.78], "C105": [9.94, -0.68, 5.66]}}, {"charge": "−1", "unpaired_electrons": 1, "carriers": "some trapped elsewhere in the film", "correction_included_in_hse06_ev": 0.01, "bonds_of_the_added_C": "O at 1.29, Nb at 1.92, Nb at 2.28, Nb at 2.65 Å", "new_bonds_between_anions": ["O32–C105 at 1.29 Å"], "atoms_with_most_spin": [{"atom": "Nb8", "spin": 0.56, "from_the_added_atom_angstrom": 9.0, "bonds": "O at 1.93, O at 1.94, O at 1.94, O at 2.05, O at 2.14, O at 2.21 Å"}, {"atom": "Nb20", "spin": 0.14, "from_the_added_atom_angstrom": 7.2, "bonds": "O at 1.85, O at 1.94, O at 1.95, O at 1.98, O at 2.09, O at 2.12 Å"}], "other_minima": [{"uncorrected_energy_over_this_in_hse06_ev": 0.84, "unpaired_electrons": 1, "carriers": "on or beside the defect"}], "unpaired_electrons_tried_in_either_method": [1], "starts": {"HSE06": 3, "r²SCAN": 15}, "largest_force_ev_per_angstrom": 0.022, "relaxed_positions_of_atoms_that_moved_over_0.15_angstrom": {"Nb1": [2.28, 2.02, 8.16], "Nb3": [9.47, 1.31, 10.73], "Nb4": [4.32, 5.75, 1.4], "Nb5": [10.92, 0.29, 8.31], "Nb6": [2.65, 8.77, 11.49], "Nb7": [7.81, 11.44, 5.29], "Nb8": [3.76, 3.6, 11.18], "Nb9": [8.29, 5.82, 8.13], "Nb10": [0.19, 10.83, 0.22], "Nb11": [7.19, 11.8, 2.16], "Nb12": [10.92, 3.5, 7.64], "Nb13": [4.48, 11.68, 6.67], "Nb15": [1.92, 10.27, 8.22], "Nb17": [5.13, 10.4, 10.13], "Nb18": [7.84, 10.64, 8.39], "Nb19": [9.44, 5.16, 4.61], "Nb20": [3.57, 12.04, 0.84], "Nb21": [2.46, 10.95, 4.32], "Nb22": [6.3, 6.75, 3.54], "Nb23": [5.84, 8.37, 6.86], "Nb25": [0.47, 7.99, 3.94], "Nb26": [10.59, 11.38, 4.0], "O31": [9.1, 0.26, 8.96], "O32": [9.6, 11.42, 7.05], "O33": [6.75, 8.42, 3.02], "O34": [4.61, 5.74, 3.23], "O36": [8.98, 9.48, 9.05], "O37": [9.18, 3.99, 7.95], "O38": [3.73, 1.37, 7.23], "O39": [3.16, 11.29, 2.62], "O42": [8.77, 11.21, 3.49], "O44": [11.79, 10.72, 8.14], "O45": [5.4, 2.87, 10.19], "O46": [0.84, 11.67, 4.15], "O47": [8.38, 12.22, 0.41], "O48": [10.47, 1.34, 3.46], "O51": [7.35, 7.28, 7.57], "O52": [10.54, 3.72, 5.62], "O53": [1.71, 10.12, 10.09], "O54": [6.19, 9.51, 8.49], "O55": [1.6, -0.13, 0.19], "O58": [11.4, 7.94, 8.78], "O59": [11.06, 9.36, 4.03], "O60": [1.18, 3.08, 7.19], "O62": [1.23, 0.52, 8.37], "O63": [2.22, 5.93, 8.02], "O64": [5.89, 7.27, 5.26], "O65": [11.5, 5.33, 7.8], "O66": [4.85, 9.78, 6.14], "O67": [10.92, 2.3, 9.11], "O68": [7.64, 9.87, 6.38], "O70": [2.37, 10.87, 6.39], "O72": [6.82, 11.34, 9.81], "O74": [3.93, 12.12, 4.98], "O77": [3.84, 10.86, 8.46], "O79": [10.93, 9.63, 11.11], "O82": [2.89, 4.58, 0.99], "O83": [3.47, 1.83, 0.72], "O84": [8.9, 5.77, 6.19], "O86": [10.6, 6.47, 4.1], "O87": [6.31, 11.94, 6.83], "O89": [7.7, 10.11, 1.44], "O90": [5.56, 11.99, 1.46], "O91": [12.29, 7.17, 2.47], "O92": [4.61, 7.32, 7.7], "O95": [5.31, 4.33, 0.48], "O96": [11.19, 12.22, 10.58], "O100": [2.64, 2.92, 9.75], "O101": [6.98, 5.08, 9.35], "O103": [4.5, 12.13, 10.61], "O104": [10.8, 1.57, 6.77], "C105": [9.95, -0.67, 5.64]}}, {"charge": "−2", "unpaired_electrons": 0, "lowest_of_the_charges_tried_at_fermi_levels": "above 3.79 eV", "formation_energy_in_r2scan_ev": 11.84, "correction_included_in_hse06_ev": 0.09, "bonds_of_the_added_C": "Nb at 1.96, Nb at 1.97, Nb at 2.10 Å", "unpaired_electrons_tried_in_either_method": [0, 2], "starts": {"HSE06": 2, "r²SCAN": 11}, "largest_force_ev_per_angstrom": 0.022, "relaxed_positions_of_atoms_that_moved_over_0.15_angstrom": {"Nb1": [1.49, 2.15, 8.24], "Nb3": [9.53, 1.14, 10.7], "Nb19": [9.1, 5.16, 4.79], "Nb21": [2.6, 11.06, 4.22], "Nb25": [0.46, 8.25, 4.0], "Nb26": [10.67, 11.68, 3.81], "Nb28": [9.01, 2.94, 1.95], "O34": [4.41, 5.58, 3.09], "O35": [7.81, 3.86, 0.87], "O37": [9.09, 4.24, 8.27], "O46": [1.08, 11.82, 3.82], "O47": [8.49, 11.99, 0.42], "O48": [10.26, 1.54, 3.28], "O56": [0.5, 7.47, 5.71], "O59": [11.06, 9.63, 4.13], "O60": [0.95, 3.13, 6.87], "O61": [8.86, 7.3, 2.02], "O64": [5.67, 7.07, 5.26], "O66": [4.37, 9.61, 5.76], "O67": [11.58, 2.96, 9.25], "O76": [7.5, 5.56, 3.74], "O80": [10.16, 4.62, 2.14], "O84": [8.37, 5.74, 6.35], "O86": [10.2, 6.44, 4.18], "O91": [12.1, 7.19, 2.7], "O97": [2.06, 9.15, 4.01], "O98": [11.32, 11.3, 1.95], "O100": [2.54, 2.96, 9.71], "O104": [10.19, 1.93, 7.14], "C105": [10.79, 0.22, 5.48]}}], "notes_on_the_results": {"warnings": ["A later check found that this learned potential's quench tends to leave Nb₂O₅ too open. We haven't tested how that affects the defects."]}}